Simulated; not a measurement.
{"formula": "SiSe2", "space_group": "Ibam", "property": "an insulator's optical gap, which is its quasiparticle gap less the exciton's binding", "method": {"name": "G₀W₀ with the Bethe–Salpeter equation, starting from the crystal as relaxed in r²SCAN+rVV10", "program": "dft", "as_run": ["Optical gap by G₀W₀ and the Bethe–Salpeter equation, in the DFT code, from r²SCAN's states on its structure from r²SCAN+rVV10. Spin–orbit coupling, phonons and the ions' screening are left out."], "by_quantity": ["optical gap: G₀W₀ and the Bethe–Salpeter equation, for the lowest exciton, which may be dark or indirect; estimated for the indirect exciton, with the direct one at 3.26 eV"], "in_general": "The lowest singlet exciton's binding energy is taken off G₀W₀'s gap from r²SCAN, which copper can make 1 eV too low. Spin–orbit coupling, phonons and the ions' screening are left out. The result missed 45 measured optical gaps above 3 eV by 0.4 eV on average, against HSE06's 0.8. It was 0.3 eV too high in d⁰ and f⁰ oxides under 5 eV, probably partly because our basis is incomplete, and averaged 0.3 too low above 5 eV. The DFT code calculates the quasiparticle levels and solves the equation. Our own scripts extrapolate both in k-points and basis, subtract the binding from the gap, and use the Wannier–Mott formula for an exciton that is too wide.", "caveats": ["Those differ slightly, which adds to the error of any difference between the runs, and can by itself fail a check.", "No parameter was fitted to measurement, but r²SCAN is G₀W₀'s usual start here because it came nearest to measured gaps in tests, which may have included this crystal."]}, "notes": ["Optical gap by G₀W₀ and the Bethe–Salpeter equation, in the DFT code, from r²SCAN's states on its structure from r²SCAN+rVV10. Spin–orbit coupling, phonons and the ions' screening are left out."], "structure": {"cell": {"a": 5.999, "b": 9.57, "c": 5.849}, "sites": [["Si", "4a", 0, 0, 0.25], ["Se", "8j", 0.2146, 0.1244, 0]], "relaxed_in": "r²SCAN+rVV10", "starting_structure": "a measured one from the Crystallography Open Database"}, "values": {"optical_gap_by_G₀W₀_and_the_Bethe–Salpeter_equation_in_eV": "3.02 (estimated for the indirect exciton, with the direct one at 3.26 eV)", "energy_of_the_lowest_direct_exciton_by_G₀W₀_and_the_Bethe–Salpeter_equation_in_eV": 3.26, "excess_of_the_least_direct_gap_over_the_band_gap_by_G₀W₀_before_the_exciton_in_eV": 0.23, "binding_energy_of_the_exciton_that_the_optical_gap_counts_in_eV": 0.47, "band_gap_by_G₀W₀_before_the_exciton_in_eV": 3.49, "is_found_to_have_a_dark_or_weak_lowest_exciton_with_no_bright_line_within_0.4_eV_(counted_as_no_if_its_brightness_isn't_calculated)": true}, "notes_on_the_results": {"notes": ["Band gap by G₀W₀: 3.49 eV, indirect, from a point near k = (0.6, 0, 0) to the zone-boundary point k = (0, 1, 0). The least direct gap is 3.73 eV, at the zone-boundary point k = (0, 1, 0). Here k is in the reciprocal axes of the conventional cell.", "On r²SCAN's bands, all moved by one shift, the equation binds the lowest singlet exciton by 0.48 eV below the least direct gap, with an electronic permittivity of 4.34 in the random-phase approximation, after numerical corrections to the 0.48 and 0.47 eV that meshes of 128 and 216 k-points give. On G₀W₀'s own levels, by a run on a coarse mesh, that becomes 0.47 eV.", "The lowest singlet is dark, with an oscillator strength of only about 0.003 per nm³. It sets the optical gap all the same, since it can still absorb a little, by itself or with a phonon. No bright line lies below the direct gap.", "Optical gap: 3.02 eV, with a numerical error of about 0.07 eV. That is an estimate of the indirect exciton's energy. Only the direct exciton is calculated, which lies at 3.26 eV, and the indirect one is taken to be bound as strongly. A compact exciton gains less from an indirect gap, so the real edge may lie somewhat higher. Light makes an indirect exciton only with a phonon, so absorption begins weakly."], "on_the_method": {"caveats": ["Optical gap: 3.02 eV, with a numerical error of about 0.07 eV. That is an estimate of the indirect exciton's energy."], "uncertainty_of_the_calculation": {"optical gap": "0.07 eV"}}}, "run_times": {"this_calculation": ["G₀W₀@r²SCAN quasiparticle energies with their ground state, 3 runs (6 atoms, 417 bands, 100 eV screening cutoff): from 9 s (4 k-points) to 22 s (36 k-points) on 4 vCPUs (Intel Xeon), summing to 42 s.", "G₀W₀@r²SCAN quasiparticle energies with their ground state, 3 runs (6 atoms, 4 k-points): from 46 s (446 bands, 105 eV screening cutoff) to 6.0 min (1,634 bands, 260 eV screening cutoff) on 4 vCPUs (Intel Xeon), summing to 8.8 min.", "r²SCAN+rVV10 single point with band energies (6 atoms, 72 k-points, bands at 12 k-points): 4 s on 4 vCPUs (Intel Xeon).", "r²SCAN single point, 2 runs (6 atoms): 4 s (72 k-points) and 8 s (245 k-points) on 4 vCPUs (Intel Xeon 6975P-C).", "r²SCAN single point with band energies, 5 runs (6 atoms): from 6 s (72 k-points, bands at 11 k-points) to 15 s (72 k-points, bands at 78 k-points) on 4 vCPUs, summing to 49 s.", "r²SCAN DFPT permittivity and Born charges with their ground state (6 atoms, 128 k-points, 128-point k-mesh for the field's response in a reduced basis, 960-point k-mesh for the sum of the electric susceptibility): 55 s on 16 vCPUs (AMD EPYC).", "BSE@r²SCAN singlet and triplet excitons with their ground state and RPA screening, 5 runs (6 atoms): from 7 s (32 k-points, 4 valence and 3 conduction bands, 135 empty bands in the screening, 50 eV screening cutoff) to 1.9 min (6×6×6 k-mesh, 4 valence and 3 conduction bands, 135 empty bands in the screening, 50 eV screening cutoff) on 16 vCPUs, summing to 3.6 min.", "BSE@G₀W₀@r²SCAN singlet exciton with its quasiparticle energies and ground state (6 atoms, 128 k-points, 4 valence and 3 conduction bands, 381 empty bands in the screening, 100 eV screening cutoff): 9.2 min on 16 vCPUs (AMD EPYC).", "Together these used 4.4 vCPU-hours."]}}